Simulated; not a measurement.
{"formula": "FePt2Cu", "space_group": "P4/mmm", "property": "electric field gradients and quadrupole couplings", "method": {"name": "r²SCAN", "program": "dft", "known_error": "These runs use the DFT code's usual PAW data, as the ground state did."}, "notes": ["The gradients are for atoms at rest. Vzz is the tensor's principal value of largest size. A coupling is the size of eQVzz/h, for the isotope's tabulated quadrupole moment Q (Stone, IAEA, INDC(NDS)-0833, 2021).", "Spin–orbit coupling is left out, which can move the gradients at and beside Pt. In our tests it moved some heavy elements' by next to nothing, and Bi's in Bi₂Se₃ by over half.", "We haven't compared a gradient at Pt with measurement, so the known error doesn't cover it.", "The gradients are those of the magnetic state, whose order, uneven filling of the orbitals or slight distortion can give a site a gradient or an asymmetry that the structure's symmetry forbids. Where it makes a site's atoms differ, the largest is given. An NQR line leaves out the hyperfine field of that order, which would split it.", "The remaining notes are on the crystal's structure and ground state.", "A crystal with this formula and space group has been made, but this one began from another, predicted structure, and needn't have the same arrangement of atoms.", "r²SCAN puts the magnetic metals Cr, Fe and Co too low in energy beside many of their compounds, so one that has been made can seem unstable, most of all where that element is among its competing phases.", "r²SCAN can give a metal moments that are too large, or that the real one lacks, and can choose the wrong order."], "caution": "Some of these results are doubtful; see the notes after them.", "structure": {"cell": {"a": 2.762, "c": 7.179}, "sites": [["Fe", "1a", 0, 0, 0], ["Pt", "2h", 0.5, 0.5, 0.2495], ["Cu", "1b", 0, 0, 0.5]], "relaxed_in": "r²SCAN", "starting_structure": "a calculated one from the Alexandria database"}, "values": {"sites": {"Fe": {"Vzz_1e21_V_per_m2": 1.1, "asymmetry": 0.0}, "Pt": {"Vzz_1e21_V_per_m2": 12.1, "asymmetry": 0.0, "Vzz_axis": "along c"}, "Cu": {"Vzz_1e21_V_per_m2": -0.5, "asymmetry": 0.0, "isotope": "63Cu", "quadrupole_coupling_size_MHz": 2.68, "highest_NQR_line_MHz": 1.34}}}, "ground_state": {"method": "r²SCAN", "program": "dft", "energy_above_hull_meV_per_atom": 39, "magnetic_order": "ferromagnetic"}, "notes_on_the_results": {"notes": ["By Löwdin's projections in the DFT code, Pt's d orbitals hold 9.10 electrons, and dxy + dx²−y² − (dxz + dyz)/2 − dz² is −0.06, with z along the axis of Vzz. These counts move charge from anions to cations, so they compare only between sites with like neighbours, and to about 0.03 electron. A positive imbalance makes Vzz more positive, but uneven p orbitals, which aren't counted, often outweigh it.", "The gradient at Pt is what is left of large parts that cancel.", "At Fe and Cu, a coarser mesh of k-points may change the gradient by up to a quarter, or by 0.04 × 10²¹ V/m² where it is small.", "The remaining notes are on the crystal's structure and ground state.", "The crystal lies 39 meV per atom above another structure of this formula, one from OQMD in space group I4/mmm."]}, "run_times": {"this_property": ["r²SCAN single point with electric field gradients (4 atoms, 17,600 k-points, spin-polarised): 2.0 min on 16 vCPUs (Intel Xeon).", "r²SCAN single point with electric field gradients on a coarser k-mesh as a check (4 atoms, 7,056 k-points, spin-polarised): 2.3 min on 4 vCPUs (Intel Xeon).", "r²SCAN single point (4 atoms, 4,608 k-points, spin-polarised): 4.7 min on 4 vCPUs (Intel Xeon).", "Together these used 60 vCPU-minutes."]}}